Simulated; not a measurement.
{"formula": "Bi4Ti3O12", "space_group": "Pc", "property": "point defect", "of": {"defect": "N on O's site", "site": ["O", "2a", 0.3584, 0.4838, 1.0006]}, "method": {"name": "r²SCAN supercell at one k-point, searched from several starting structures in PBEsol, corrected for its size, and set against HSE06's band edges", "program": "VASP 6.6.1, with our DFT code for the band edges and the permittivity, and pydefect 0.10.1 for the correction", "known_error": "Twenty-four acceptors' levels were 0.26 eV from measured ones on average, and mostly too deep; formation energies were 0.5 eV off for Schottky and Frenkel pairs, nearly all in halides, and a like calculation of neutral oxygen vacancies was 0.8 eV off."}, "notes": ["N₂ and O₂ are taken as no richer than at 1000 K and 1 bar, and all else is at 0 K.", "Its structure at a charge of +1 isn't described here, and may differ by bonds that are broken or made. Only the nearest neighbours are listed, so longer bonds may be left out. In such a compound of Bi and Ti, HSE06's gap may be too wide as well as too narrow, and the levels' depths err with it. The edges' error also passes into the formation energies of charged states, and of those with a shallow or localised carrier.", "The remaining notes are on the crystal's structure and ground state.", "With spin–orbit coupling a gap in r²SCAN is usually too narrow, so it needn't be nearer the real one than the gap without."], "caution": "Some of these results are doubtful; see the notes after them.", "structure": {"cell": {"a": 16.789, "b": 5.41, "c": 5.464, "beta": 99.33}, "sites": [["Bi", "2a", 0, 0.227, 0], ["Bi", "2a", 0.154, 0.2712, 0.5815], ["Bi", "2a", 0.4459, 0.2464, 0.7437], ["Bi", "2a", 0.7114, 0.25, 0.8803], ["Ti", "2a", 0.3225, 0.2508, 0.2317], ["Ti", "2a", 0.5814, 0.2524, 0.3573], ["Ti", "2a", 0.8346, 0.252, 0.49], ["O", "2a", 0.0782, 0.4896, 0.8176], ["O", "2a", 0.0784, 0.01, 0.3177], ["O", "2a", 0.2183, 0.3041, 0.1861], ["O", "2a", 0.3347, 0.0352, 0.5378], ["O", "2a", 0.3584, 0.4838, 1.0006], ["O", "2a", 0.4656, 0.1856, 0.348], ["O", "2a", 0.5661, 0.4633, 0.6677], ["O", "2a", 0.6004, 0.0267, 0.1244], ["O", "2a", 0.6983, 0.3229, 0.4671], ["O", "2a", 0.8001, 0.0282, 0.2177], ["O", "2a", 0.8276, 0.4515, 0.8026], ["O", "2a", 0.9397, 0.191, 0.5527]], "relaxed_in": "r²SCAN", "starting_structure": "a calculated one from the Materials Project"}, "values": {"host_band_gap_eV": 3.83, "stable_charges": null, "transition_levels": [{"charges": "+3/+2", "above_valence_band_eV": 0.89, "below_conduction_band_eV": 2.94}, {"charges": "+2/+1", "above_valence_band_eV": null, "below_conduction_band_eV": null}, {"charges": "+1/-1", "above_valence_band_eV": null, "below_conduction_band_eV": null}], "formation_energy_with_fermi_level_at_valence_band_top_eV": {"+3": 0.4, "+2": 1.29, "+1": null, "0": 3.55, "-1": 4.66}, "formation_energy_with_fermi_level_in_mid_gap_eV": 2.74, "growth_for_these_energies": {"favours_the_defect": "most", "chemical_potentials_from_elements_at_0_K_eV": {"N": -1.03, "O": -2.25}, "in_equilibrium_with": ["elemental Bi", "N₂ gas at 1000 K and 1 bar", "solid Bi₂Ti₄O₁₁ from the Materials Project"]}, "unpaired_electrons": {"+3": 0, "+2": 1, "+1": 0, "-1": 0}, "capture_of_a_carrier": {"charge_before": 0, "captures": "electron", "zero_phonon_line_eV": 2.72, "relaxation_energy_eV": 0.77, "mean_phonon_energy_meV": 58, "huang_rhys_factor": 13.1, "classical_barrier_to_nonradiative_capture_eV": 1.25, "emission_peak_if_radiative_eV": 1.95, "emission_width_at_300_K_eV": 0.55}}, "ground_state": {"method": "r²SCAN", "program": "our DFT code", "energy_above_hull_meV_per_atom": 0, "magnetic_order": "none"}, "notes_on_the_results": {"notes": ["Charges from +3 to −1 were calculated, in a supercell of 152 atoms whose images lie 10.9 Å apart. There, at one mean-value k-point, away from Γ, VASP relaxed 17 defect structures with PBEsol, and then, with r²SCAN, the best at each charge that the defect held. A relaxation stops, often at its first step in the second functional, once it is predicted to gain under 4 meV more in the first or 8 meV in the second, and that gain is counted. One that runs out of steps may have up to 50 meV left. The size correction (after Kumagai and Oba) uses a static permittivity of 51 to 102 by axis. Of three sites it is on the one that is lowest at a charge of −1, by 0.25 and 0.26 eV in PBEsol. Its other charges were started only there, and on another site its levels may differ. Of the twelve sites that O has, only three were calculated.", "Aligned by the mean electrostatic potential, HSE06's valence-band top lies 0.55 eV below r²SCAN's, and its conduction-band bottom 0.50 eV above r²SCAN's, whose gap is 2.77 eV with the supercell's settings. These values leave out spin–orbit coupling, which narrows the ground state's gap by 0.13 eV. Unless it is said below, a deep level stays put while those edges move, so its depth changes by that edge's shift.", "At a charge of −1, it has 2 Ti at 1.95 to 2.02 Å and 2 Bi at 2.27 to 2.37 Å, where O had 2 Ti at 1.95 to 2.07 Å and 2 Bi at 2.33 to 2.54 Å. At a charge of +2, with one unpaired electron and 79% of the atoms' spin on one N and one O, it has 1 O at 1.36 Å and 2 Ti at 2.05 to 2.14 Å, where O had 2 Ti at 1.95 to 2.07 Å and 1 Bi at 2.33 Å (of which 1 Bi is now 2.85 Å away), and lies 0.5 Å off the site, and one O atom has moved 1.1 Å towards the defect's site. At a charge of +3, it has 1 O at 1.27 Å and 1 Ti at 2.09 Å, where O had 2 Ti at 1.95 to 2.07 Å and 1 Bi at 2.33 Å (of which 1 Bi is now 3.02 Å away and 1 Ti is now 2.17 Å away), and lies 0.6 Å off the site, and one O atom has moved 1.1 Å towards the defect's site.", "At a charge of 0 the defect can capture an electron from the conduction-band bottom, which frees 2.72 eV. The atoms then move, by 2.4 amu^½ Å in mass-weighted distance, and give 0.77 eV to phonons, so the emission peaks at 1.95 eV. Of that relaxation, 0.20 eV is the correction for the cell's size, mostly for the ions' polarisation beyond it. The motion and its forces are only those within the cell. By the forces that set off that motion, the phonons' mean energy is 58 meV, and so the Huang–Rhys factor is 13. That makes the band 0.50 eV wide at half its height in the cold, and 0.55 eV at 300 K. The two states' parabolas cross 1.2 eV up, which is the classical barrier to capture without light. Any error in HSE06's gap passes into these energies. This capture is at the level (0/−1), 1.11 eV above the valence-band top and 2.72 eV below the conduction-band bottom. That isn't among the levels above, since the state at a charge of 0 misses being stable by 0.01 eV where it comes nearest. In that state, with one unpaired electron and 48% of the atoms' spin on one N, it has 2 Ti at 2.03 to 2.11 Å and 2 Bi at 2.31 to 2.41 Å, where O had 2 Ti at 1.95 to 2.07 Å and 2 Bi at 2.33 to 2.54 Å. Stiff modes rule the phonons' mean energy, so the Huang–Rhys factor is a lower bound. The electron is taken from its band's edge, though by this method it first traps itself in this crystal, by 0.25 eV, which would lower the zero-phonon line by as much. In our tests in GaN, this method's emission peaks were 0.15 to 0.9 eV too low.", "The closed shell at a charge of +1 came out unstable beside a stable open one, from whose structure it wasn't started. So a lower form or spin of it may have been missed, and its energy and levels aren't settled.", "These numbers aren't settled, and are only for information. The charges that came out stable are +3, +2 and −1. With the Fermi level at the valence-band top, the formation energy came out at 2.57 eV at a charge of +1. Counted from the valence-band top, the runs put the level (+2/−1) at 1.12 eV.", "The remaining notes are on the crystal's structure and ground state.", "The ground state's band edges weren't searched for again with spin–orbit coupling, so its gap with that may be too wide.", "Without spin–orbit coupling, a wide gap in r²SCAN of an oxide of Bi is typically within about 10% of the measured edge of absorption."]}, "run_times": {"this_property": ["Our DFT code, r²SCAN single point (38 atoms, 24 k-points): 41 s on 4 vCPUs (AMD EPYC).", "Our DFT code, HSE06 single point with band energies (38 atoms, 30 k-points, bands at 4 k-points): 5.2 min on 32 vCPUs (AMD EPYC).", "Our DFT code, r²SCAN single point with band energies (38 atoms, 50 k-points, bands at 4 k-points): 23 s on 16 vCPUs (AMD EPYC).", "Our DFT code, r²SCAN DFPT Γ-point phonons, permittivity and Born charges with their ground state (38 atoms, 40 k-points, further k-points of its own for the field's response): 6.8 min on 16 vCPUs (AMD EPYC).", "Our DFT code, r²SCAN DFPT Γ-point phonons with their ground state (38 atoms, 120 k-points): 25 min on 16 vCPUs (AMD EPYC).", "pydefect, finite-size charge corrections, 27 runs: 2 to 6 s each on 4 vCPUs, summing to 89 s.", "Its runs, timed or not, include those on the perfect crystal, and any on an element, but not those behind its hull of competing phases."]}}